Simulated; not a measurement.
{"formula": "BaSr3Ti4O12", "space_group": "I4mm", "property": "spin–orbit splittings at the band edges", "method": {"name": "r²SCAN with spin–orbit coupling", "program": "dft", "known_error": "In our tests on 11 semiconductors with no atom heavier than tellurium, r²SCAN's split-off energies were typically 5% under the measured ones (in Carrier and Wei, arXiv:cond-mat/0403409), while its gaps are usually too narrow, and its spin splittings have had only one test against measurement (Sakano et al., arXiv:1205.3005)."}, "notes": ["The bands, and so the gap, were made self-consistent with spin–orbit coupling, with no atom moved.", "Coordinates of k are in the reciprocal axes of the conventional cell.", "The remaining notes are on the crystal's structure and ground state.", "The gap in r²SCAN is typically 20 to 30% too narrow, by our tests."], "structure": {"cell": {"a": 7.844, "c": 7.927}, "sites": [["Ba", "2a", 0, 0, 0.0004], ["Sr", "2a", 0, 0, 0.4955], ["Sr", "4b", 0, 0.5, 0.4962], ["Ti", "8c", 0.2497, 0.2497, 0.744], ["O", "8c", 0.2472, 0.2472, 0.5089], ["O", "8d", 0.2512, 0, 0.2589], ["O", "8d", 0.2527, 0, 0.7565]], "relaxed_in": "r²SCAN", "starting_structure": "an ordered model of a disordered alloy, made by putting other elements into a structure from the Materials Project or the Crystallography Open Database and relaxing it with the learned potential PET-OMat"}, "values": {"r²SCAN_gap_without_the_coupling_eV": 2.26, "r²SCAN_gap_with_the_coupling_eV": 2.26, "valence_top_at": "zone-boundary point k = (0, 0, 1)", "conduction_bottom_at": "Γ", "valence_spin_splitting_meV": 0, "valence_spin_splitting_coefficient_α_eV_Å": "under 0.05", "conduction_spin_splitting_meV": 0, "conduction_spin_splitting_coefficient_α_eV_Å": "under 0.05"}, "measured": ["Measured on Ba0.25Sr0.75TiO3 (alloy, Pm-3m): band gap 3.4 eV (film, UV-vis spectrophotometry)."], "ground_state": {"method": "r²SCAN", "program": "dft", "energy_above_hull_meV_per_atom": 5, "magnetic_order": "none"}, "notes_on_the_results": {"notes": ["Without the coupling, the valence edge at the zone-boundary point k = (0, 0, 1) has three levels within 108 meV. With it, the second pair of levels there lies 102 meV lower than the first, and the third 115 meV lower. The closest fit to one threefold level has a split-off energy of 18 meV. That doesn't count as a value, since unrelated levels can fit so small an energy by chance.", "Without the coupling, the conduction edge at Γ has three levels within 219 meV. With it, the second pair of levels there lies 209 meV higher than the first, and the third 231 meV higher. The closest fit to one threefold level has a split-off energy of 32 meV. That doesn't count as a value, since unrelated levels can fit so small an energy by chance.", "Spins at the valence edge: the band's two branches lie within 1 meV of each other. Near the zone-boundary point k = (0, 0, 1) they have no splitting that is linear in k, or one with a coefficient under 0.05 eV Å.", "Spins at the conduction edge: the band's two branches lie within 1 meV of each other. Near Γ they have no splitting that is linear in k, or one with a coefficient under 0.05 eV Å."]}, "run_times": {"this_property": ["r²SCAN+SOC single point with band energies (20 atoms, 32 k-points, with a search for the band edges over many further k-points): 29 s on 16 vCPUs (AMD EPYC)."]}}